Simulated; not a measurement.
{"material": "amorphous Sr₀.₈Mg₀.₂O₁ on 4H-SiC", "family": "amorphous insulators on GaN and silicon carbide", "design": {"channel": "4H-SiC", "host": "Sr", "guest": "Mg", "share": 0.2, "nitrogen": 0}, "what": "one cell of amorphous Sr₀.₈Mg₀.₂O₁", "formula": "Mg11Sr44O55", "method": "Quenched from the melt with the learned potential PET-MAD, which also gave the vibrations, and relaxed with its cell in r²SCAN (our DFT code). The gap with vibrations is from one snapshot, so its difference from the gap at rest is noisy. A gap is at Γ. It passes over one filled level for every 20 anions, and up to as many empty ones that are spread over fewer than ten atoms. Our DFT code is version 0.2.0, and VASP is version 6.6.1, in our patched build r10. PET-MAD gives forces in two ways, as the gradient of its energy and by a quicker direct prediction, which needn't agree with it. This cell was quenched with the gradient, and the glasses in the method's own check against measurements with the direct forces. The optical permittivity is from r²SCAN in VASP.", "check_against_measurements": {"summary": "Barriers for holes were compared with 18 photoemission values from three groups, mostly of simple oxides on GaN. A change of insulator within one group's values was 0.63 eV off, against 1.03 eV for predicting no change, but among the metal oxides alone it was hardly better than predicting no change. Barriers for electrons failed the same check (1.6 eV off, no better than no change), and oxynitrides, the interface's own dipole and the other properties are unchecked.", "properties": {"barrier for holes": {"bar": "missed, with an error in a change of 0.63 eV, where 0.5 was allowed and predicting no change gives 1.03", "least_change_taken_as_resolved": "0.65 eV"}}, "failed": {"barrier for electrons": "an error in a change of 1.63 eV, against a bar of 0.50 and 1.60 for predicting no change"}}, "known_limit": "Against 12 measured cases on GaN and SiC, ten of this method's conduction edges were within about 0.8 eV, as often high as low. MgO's was about 3 eV too low, and that of an oxide of Al and Ti 1.5 eV too high. So a change in the barrier for electrons between insulators was no better than predicting none.", "caveats": ["By our own rule, a cell is partly crystallised if its cations' strongest Bragg peak is over half a perfect crystal's. Glassy ones have 0.15 to 0.4 of it, and some lie between.", "The hybrid's gaps of these glasses can miss those of real films by about 2 eV either way. Silica's is 9.9 eV against a measured 8.9 (Afanas'ev and Stesmans, 2000), and MgO's barriers on GaN are 2.3 eV for holes and 0.1 for electrons, against a measured 1.2 and 2.8 (Supardan and colleagues, 2019)."], "quench_ps": 13.8, "partly_crystallised": false, "density_g_cm3": 4.069, "optical_permittivity_zz": 3.193, "gap_ev": {"r2scan": 2.766, "hse06": 3.69, "dielectric_dependent_pbe0": 4.952, "dielectric_dependent_pbe0_with_vibrations": 4.795}, "cations": {"Mg": {"anions_around": 4.0, "median_bond_angstrom": 1.971}, "Sr": {"anions_around": 5.068, "median_bond_angstrom": 2.499}}, "largest_force_left_ev_angstrom": 0.042, "structure_from_learned_potential": {"lattice_angstrom": [[12.684, 0.0, 0.0], [0.0, 12.684, 0.0], [0.0, 0.0, 12.684]], "sites_fractional": [["Sr", 0.1764, 0.5736, 0.5601], ["O", 0.9465, 0.4029, 0.8532], ["O", 0.1639, 0.494, 0.8496], ["Sr", 0.7218, 0.2394, 0.6007], ["O", 0.7188, 0.1058, 0.2003], ["Mg", 0.9493, 0.1464, 0.5533], ["O", 0.3974, 0.8202, 0.4136], ["O", 0.9955, 0.7201, 0.9843], ["O", 0.9736, 0.034, 0.8554], ["Sr", 0.9932, 0.6038, 0.8332], ["O", 0.7199, 0.857, 0.6254], ["Mg", 0.5944, 0.2147, 0.8172], ["O", 0.5362, 0.079, 0.4404], ["Sr", 0.0295, 0.9165, 0.4036], ["Sr", 0.9914, 0.5887, 0.1116], ["Sr", 0.2517, 0.7489, 0.3008], ["Mg", 0.5028, 0.1724, 0.5567], ["Sr", 0.4752, 0.319, 0.0162], ["Sr", 0.5291, 0.8054, 0.2822], ["Sr", 0.574, 0.0522, 0.0877], ["Sr", 0.1305, 0.1479, 0.3036], ["O", 0.0001, 0.5074, 0.6071], ["O", 0.6359, 0.4236, 0.0372], ["Sr", 0.5913, 0.219, 0.3253], ["O", 0.5723, 0.6701, 0.0167], ["O", 0.3588, 0.3974, 0.1459], ["O", 0.1304, 0.2482, 0.8481], ["O", 0.8661, 0.4135, 0.1041], ["O", 0.7521, 0.8817, 0.8663], ["O", 0.4558, 0.885, 0.7263], ["O", 0.2014, 0.9603, 0.3295], ["Sr", 0.1951, 0.4044, 0.2487], ["Sr", 0.1033, 0.1244, 0.0013], ["O", 0.0206, 0.303, 0.2718], ["O", 0.1463, 0.9452, 0.048], ["O", 0.2282, 0.1671, 0.1392], ["Sr", 0.67, 0.4883, 0.4334], ["Sr", 0.6956, 0.9817, 0.4804], ["Sr", 0.0532, 0.3534, 0.6936], ["Sr", 0.4208, 0.7735, 0.0206], ["Sr", 0.5728, 0.5331, 0.888], ["Sr", 0.1194, 0.8411, 0.9001], ["O", 0.6147, 0.6234, 0.3152], ["O", 0.9369, 0.0054, 0.2736], ["O", 0.1018, 0.4247, 0.073], ["Sr", 0.0041, 0.8633, 0.1379], ["O", 0.8115, 0.8767, 0.1174], ["Sr", 0.3173, 0.5882, 0.7787], ["Sr", 0.8267, 0.0126, 0.9847], ["O", 0.0608, 0.7314, 0.4723], ["O", 0.4882, 0.1942, 0.1648], ["O", 0.6908, 0.151, 0.929], ["O", 0.4608, 0.916, 0.138], ["Sr", 0.3838, 0.0624, 0.7511], ["Mg", 0.8132, 0.4779, 0.2336], ["O", 0.9323, 0.1985, 0.0525], ["Sr", 0.5254, 0.5507, 0.1626], ["Sr", 0.7779, 0.7155, 0.2782], ["Mg", 0.9877, 0.3267, 0.1229], ["O", 0.3016, 0.4297, 0.6413], ["O", 0.7971, 0.6045, 0.1323], ["O", 0.3535, 0.1417, 0.588], ["Sr", 0.8029, 0.4473, 0.7375], ["Sr", 0.902, 0.6585, 0.5614], ["O", 0.134, 0.5173, 0.3863], ["Sr", 0.5052, 0.4302, 0.6497], ["O", 0.2851, 0.2521, 0.3389], ["O", 0.988, 0.7539, 0.7148], ["O", 0.5635, 0.3155, 0.5074], ["Sr", 0.3604, 0.0063, 0.4377], ["Mg", 0.7866, 0.9682, 0.236], ["O", 0.7702, 0.5792, 0.8732], ["O", 0.8173, 0.1369, 0.4728], ["Mg", 0.3198, 0.8266, 0.7635], ["O", 0.2877, 0.7434, 0.8877], ["O", 0.8897, 0.5639, 0.3523], ["Sr", 0.4552, 0.7543, 0.5812], ["Sr", 0.8843, 0.2199, 0.8628], ["Mg", 0.3482, 0.2466, 0.1987], ["Sr", 0.1264, 0.8355, 0.6185], ["Mg", 0.0343, 0.6325, 0.3575], ["Sr", 0.2626, 0.2865, 0.5158], ["Sr", 0.6252, 0.957, 0.7573], ["O", 0.7017, 0.8801, 0.3292], ["O", 0.22, 0.9467, 0.7561], ["O", 0.5888, 0.1282, 0.6815], ["Sr", 0.2878, 0.9908, 0.1553], ["Mg", 0.0826, 0.3875, 0.9231], ["O", 0.2793, 0.7257, 0.6457], ["O", 0.3568, 0.6656, 0.164], ["Sr", 0.7552, 0.7422, 0.996], ["O", 0.8991, 0.2349, 0.6752], ["O", 0.4443, 0.2096, 0.8586], ["Sr", 0.8836, 0.9092, 0.7267], ["Sr", 0.6838, 0.6943, 0.7198], ["Mg", 0.7708, 0.5019, 0.0172], ["Sr", 0.8642, 0.1853, 0.2978], ["O", 0.0634, 0.7178, 0.2375], ["O", 0.0748, 0.2405, 0.5239], ["Sr", 0.7401, 0.2691, 0.088], ["Sr", 0.3004, 0.3325, 0.8132], ["O", 0.7426, 0.359, 0.3057], ["O", 0.0084, 0.9994, 0.5823], ["Sr", 0.9826, 0.4015, 0.432], ["Sr", 0.2723, 0.5307, 0.0321], ["Sr", 0.101, 0.0898, 0.7266], ["O", 0.6443, 0.3504, 0.7586], ["O", 0.7401, 0.5602, 0.5965], ["O", 0.5119, 0.6119, 0.7082], ["O", 0.3985, 0.4641, 0.907]]}, "structure_after_r2scan": {"lattice_angstrom": [[12.315, -0.474, -0.239], [-0.474, 12.514, -0.012], [-0.239, -0.012, 13.271]], "sites_fractional": [["Sr", 0.199, 0.5809, 0.5443], ["O", 0.9557, 0.4055, 0.8394], ["O", 0.1794, 0.4784, 0.829], ["Sr", 0.7369, 0.2482, 0.6049], ["O", 0.7151, 0.103, 0.1981], ["Mg", 0.9576, 0.1438, 0.5458], ["O", 0.3916, 0.8007, 0.4304], ["O", 0.9999, 0.7187, 0.9851], ["O", 0.9783, 0.0201, 0.8646], ["Sr", 0.0499, 0.6171, 0.8376], ["O", 0.6902, 0.8654, 0.6347], ["Mg", 0.5983, 0.2096, 0.8094], ["O", 0.5328, 0.0663, 0.4383], ["Sr", 0.0139, 0.9164, 0.4067], ["Sr", 0.0408, 0.6043, 0.1167], ["Sr", 0.2286, 0.746, 0.3137], ["Mg", 0.5096, 0.1641, 0.5515], ["Sr", 0.4703, 0.3007, 0.0041], ["Sr", 0.5348, 0.7989, 0.3091], ["Sr", 0.5652, 0.0297, 0.0975], ["Sr", 0.1269, 0.1653, 0.3051], ["O", 0.0184, 0.5027, 0.5857], ["O", 0.6371, 0.4096, 0.0249], ["Sr", 0.5808, 0.2093, 0.3206], ["O", 0.4702, 0.6351, 0.0354], ["O", 0.3833, 0.402, 0.139], ["O", 0.1329, 0.2445, 0.8469], ["O", 0.8761, 0.421, 0.104], ["O", 0.7565, 0.8652, 0.8633], ["O", 0.4444, 0.8858, 0.7471], ["O", 0.1931, 0.9567, 0.3248], ["Sr", 0.2145, 0.4404, 0.2386], ["Sr", 0.1143, 0.1341, 0.0006], ["O", 0.0238, 0.3187, 0.2614], ["O", 0.1719, 0.9518, 0.053], ["O", 0.216, 0.1789, 0.1493], ["Sr", 0.6758, 0.4833, 0.4209], ["Sr", 0.699, 0.9844, 0.4859], ["Sr", 0.0627, 0.3605, 0.6879], ["Sr", 0.3461, 0.7665, 0.0504], ["Sr", 0.5637, 0.5556, 0.9073], ["Sr", 0.1039, 0.8662, 0.908], ["O", 0.6133, 0.6248, 0.3173], ["O", 0.9477, 0.0336, 0.2799], ["O", 0.115, 0.4234, 0.0553], ["Sr", 0.0247, 0.9002, 0.162], ["O", 0.8261, 0.8873, 0.121], ["Sr", 0.3317, 0.5857, 0.7745], ["Sr", 0.829, 0.0138, 0.9825], ["O", 0.0518, 0.737, 0.475], ["O", 0.4662, 0.169, 0.1621], ["O", 0.688, 0.1337, 0.9188], ["O", 0.4479, 0.8929, 0.1657], ["Sr", 0.3773, 0.0589, 0.7371], ["Mg", 0.8154, 0.4762, 0.2265], ["O", 0.9341, 0.2021, 0.0357], ["Sr", 0.5556, 0.5285, 0.1621], ["Sr", 0.7909, 0.72, 0.2681], ["Mg", 0.9969, 0.3314, 0.1138], ["O", 0.3158, 0.4387, 0.6295], ["O", 0.7656, 0.598, 0.133], ["O", 0.353, 0.1331, 0.5747], ["Sr", 0.8065, 0.4743, 0.7599], ["Sr", 0.8985, 0.6357, 0.5583], ["O", 0.1391, 0.5499, 0.369], ["Sr", 0.5421, 0.4437, 0.6484], ["O", 0.2956, 0.2882, 0.3322], ["O", 0.9538, 0.7389, 0.7129], ["O", 0.5709, 0.3103, 0.5069], ["Sr", 0.3511, 0.9855, 0.4463], ["Mg", 0.7957, 0.9757, 0.2368], ["O", 0.7612, 0.5846, 0.8919], ["O", 0.8186, 0.153, 0.4698], ["Mg", 0.3008, 0.8227, 0.7742], ["O", 0.2442, 0.7304, 0.8814], ["O", 0.8742, 0.5526, 0.3596], ["Sr", 0.4664, 0.7669, 0.6052], ["Sr", 0.8821, 0.2223, 0.8535], ["Mg", 0.3478, 0.2616, 0.1981], ["Sr", 0.1095, 0.8289, 0.6272], ["Mg", 0.0152, 0.6398, 0.3621], ["Sr", 0.2847, 0.2914, 0.5063], ["Sr", 0.6216, 0.9628, 0.7761], ["O", 0.725, 0.8828, 0.3375], ["O", 0.2051, 0.944, 0.7591], ["O", 0.5935, 0.1237, 0.676], ["Sr", 0.303, 0.0152, 0.176], ["Mg", 0.0924, 0.382, 0.9125], ["O", 0.2718, 0.7254, 0.6544], ["O", 0.2366, 0.6439, 0.1576], ["Sr", 0.8097, 0.7424, 0.9959], ["O", 0.9227, 0.2019, 0.6794], ["O", 0.4447, 0.1999, 0.8463], ["Sr", 0.8757, 0.9121, 0.723], ["Sr", 0.7069, 0.7046, 0.7329], ["Mg", 0.7752, 0.499, 0.0191], ["Sr", 0.857, 0.2021, 0.3019], ["O", 0.0117, 0.7407, 0.2543], ["O", 0.0819, 0.2481, 0.508], ["Sr", 0.743, 0.262, 0.0805], ["Sr", 0.3088, 0.3241, 0.7871], ["O", 0.7239, 0.3558, 0.2816], ["O", 0.9995, 0.9921, 0.5791], ["Sr", 0.0032, 0.4034, 0.4225], ["Sr", 0.2974, 0.5152, 0.0165], ["Sr", 0.0888, 0.0924, 0.733], ["O", 0.671, 0.3389, 0.7548], ["O", 0.7247, 0.542, 0.6005], ["O", 0.5262, 0.622, 0.726], ["O", 0.4085, 0.4399, 0.8899]]}, "run_times": ["r²SCAN and HSE06 on the channel's crystal in our DFT code (8 atoms): 8 s on 16 vCPUs (Intel Xeon).", "melt and quench of the insulator on the channel with PET-MAD, 10 runs (280 atoms): 1,104 to 1,965 s each on 16 vCPUs (AMD EPYC).", "r²SCAN relaxation of the stack in our DFT code, 10 runs (376 atoms): 377 to 716 s each on 16 vCPUs (Intel Xeon).", "melt, quench and vibrations of the glass with PET-MAD, on its energy's gradient, 6 runs (110 atoms): 3,801 to 3,908 s each on 4 vCPUs (AMD EPYC).", "r²SCAN relaxation of the glass in our DFT code, 6 runs (110 atoms): 100 to 618 s each on 16 vCPUs (AMD EPYC, Intel Xeon).", "levels of the glass in our DFT code, once with HSE06 and twice with dielectric-dependent PBE0, 6 runs (110 atoms): 324 to 875 s each on 16 vCPUs (AMD EPYC, Intel Xeon)."]}